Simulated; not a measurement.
{"formula": "BaMnO2", "space_group": "Pnma", "property": "band gap", "method": {"name": "HSE06, without phonons or spin–orbit coupling", "program": "dft", "known_error": "In our tests on 44 magnetic insulators of 3d metals, HSE06 missed the measured gap, mostly an edge of absorption, by 0.7 eV on average, and was usually too wide."}, "notes": ["Excitations within a partly filled d shell can absorb light far below this gap.", "The remaining notes are on the crystal's structure and ground state.", "A real form can lie above another if it is made at high pressure or temperature. DFT can also misrank two forms, as r²SCAN puts rutile above anatase, and hcp Co above bcc.", "r²SCAN+U can choose the wrong magnetic order, or give one to a crystal that really has none."], "structure": {"cell": {"a": 10.316, "b": 9.456, "c": 11.258}, "sites": [["Ba", "4c", 0.0687, 0.25, 0.3776], ["Ba", "4c", 0.0823, 0.25, 0.866], ["Ba", "8d", 0.2304, 0.0185, 0.1221], ["Mn", "8d", 0.0819, 0.6066, 0.8664], ["Mn", "8d", 0.1061, 0.6114, 0.3645], ["O", "4a", 0, 0, 0], ["O", "4c", 0.0587, 0.25, 0.1451], ["O", "4c", 0.3219, 0.25, 0.7342], ["O", "4c", 0.3513, 0.25, 0.9968], ["O", "8d", 0.0341, 0.0129, 0.7189], ["O", "8d", 0.2387, 0.044, 0.3862]], "relaxed_in": "r²SCAN+U (U = 1.7 eV on Mn)", "starting_structure": "a calculated one from the Materials Project"}, "values": {"band_gap_eV": 2.54, "gap_type": "direct", "valence_top_at": "Γ", "conduction_bottom_at": "Γ", "least_direct_gap_eV": 2.54, "sizes_of_the_largest_moments_within_atomic_spheres_μB": {"Mn": 3.78}}, "ground_state": {"method": "r²SCAN+U", "program": "dft", "energy_above_hull_meV_per_atom": 8, "band_gap_eV": 1.82, "magnetic_order": "antiferromagnetic"}, "notes_on_the_results": {"notes": ["The remaining notes are on the crystal's structure and ground state.", "The crystal lies 8 meV per atom above another structure of this formula, one built by analogy with a form of BaCoO₂, in space group P3_121."]}, "run_times": {"this_property": ["HSE06 single point (64 atoms, 4 k-points, spin-polarised): 52 s on 32 vCPUs (AMD EPYC)."]}}